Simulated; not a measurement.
{"material": "amorphous Be₀.₆Zr₀.₄O₁.₄ on 4H-SiC", "family": "amorphous insulators on GaN and silicon carbide", "design": {"channel": "4H-SiC", "host": "Be", "guest": "Zr", "share": 0.4, "nitrogen": 0}, "what": "one cell of amorphous Be₀.₆Zr₀.₄O₁.₄", "formula": "Be30Zr20O70", "method": "Quenched from the melt with the learned potential PET-MAD, which also gave the vibrations, and relaxed with its cell in r²SCAN (our DFT code). The gap with vibrations is from one snapshot, so its difference from the gap at rest is noisy. A gap is at Γ. It passes over one filled level for every 20 anions, and up to as many empty ones that are spread over fewer than ten atoms. The optical permittivity is from r²SCAN in VASP.", "check_against_measurements": {"summary": "Barriers for holes were compared with 18 photoemission values from three groups, mostly of simple oxides on GaN. A change of insulator within one group's values was 0.63 eV off, against 1.03 eV for predicting no change, but among the metal oxides alone it was hardly better than predicting no change. Barriers for electrons failed the same check (1.6 eV off, no better than no change), and oxynitrides, the interface's own dipole and the other properties are unchecked.", "properties": {"barrier for holes": {"bar": "missed, with an error in a change of 0.63 eV, where 0.5 was allowed and predicting no change gives 1.03", "least_change_taken_as_resolved": "0.65 eV"}}, "failed": {"barrier for electrons": "an error in a change of 1.63 eV, against a bar of 0.50 and 1.60 for predicting no change"}}, "known_limit": "Against 12 measured cases on GaN and SiC, ten of this method's conduction edges were within about 0.8 eV, as often high as low. MgO's was about 3 eV too low, and that of an oxide of Al and Ti 1.5 eV too high. So a change in the barrier for electrons between insulators was no better than predicting none.", "caveats": ["By our own rule, a cell is partly crystallised if its cations' strongest Bragg peak is over half a perfect crystal's. Glassy ones have 0.15 to 0.4 of it, and some lie between.", "The hybrid's gaps of these glasses can miss those of real films by about 2 eV either way. Silica's is 9.9 eV against a measured 8.9 (Afanas'ev and Stesmans, 2000), and MgO's barriers on GaN are 2.3 eV for holes and 0.1 for electrons, against a measured 1.2 and 2.8 (Supardan and colleagues, 2019)."], "quench_ps": 14.7, "partly_crystallised": false, "density_g_cm3": 3.985, "optical_permittivity_zz": 3.529, "gap_ev": {"r2scan": 4.711, "hse06": 5.85, "dielectric_dependent_pbe0": 6.952, "dielectric_dependent_pbe0_with_vibrations": 6.579}, "cations": {"Be": {"anions_around": 3.767, "median_bond_angstrom": 1.62}, "Zr": {"anions_around": 6.2, "median_bond_angstrom": 2.107}}, "largest_force_left_ev_angstrom": 0.028, "structure_from_learned_potential": {"lattice_angstrom": [[11.06, 0.0, 0.0], [0.0, 11.06, 0.0], [0.0, 0.0, 11.06]], "sites_fractional": [["O", 0.2683, 0.2418, 0.9719], ["Be", 0.0175, 0.0252, 0.1461], ["O", 0.0659, 0.4749, 0.5584], ["O", 0.4598, 0.8036, 0.0223], ["Be", 0.8846, 0.5176, 0.8211], ["O", 0.3485, 0.8074, 0.2442], ["Be", 0.3099, 0.3299, 0.098], ["Zr", 0.6281, 0.5175, 0.2046], ["O", 0.8763, 0.0204, 0.0877], ["Be", 0.2294, 0.7896, 0.6909], ["O", 0.6424, 0.8706, 0.3362], ["O", 0.2016, 0.4914, 0.347], ["O", 0.4564, 0.3674, 0.5752], ["Zr", 0.3932, 0.1767, 0.5591], ["O", 0.3697, 0.9953, 0.5139], ["O", 0.4209, 0.2446, 0.1492], ["O", 0.9501, 0.53, 0.3715], ["O", 0.8141, 0.5419, 0.1933], ["Be", 0.0734, 0.4707, 0.4177], ["Be", 0.1656, 0.1869, 0.6737], ["O", 0.0262, 0.2869, 0.9537], ["O", 0.2151, 0.9266, 0.6831], ["O", 0.9031, 0.2503, 0.1629], ["O", 0.6742, 0.2762, 0.6705], ["O", 0.6922, 0.3417, 0.2333], ["Be", 0.5868, 0.5703, 0.9065], ["Zr", 0.8409, 0.6755, 0.3551], ["Zr", 0.997, 0.7365, 0.8736], ["Be", 0.3351, 0.7948, 0.0882], ["Be", 0.7154, 0.8858, 0.4692], ["O", 0.6137, 0.8552, 0.5623], ["Be", 0.3409, 0.5736, 0.9952], ["O", 0.0758, 0.3113, 0.7116], ["Be", 0.714, 0.4046, 0.7201], ["Zr", 0.5116, 0.7513, 0.3267], ["O", 0.8468, 0.6519, 0.8015], ["O", 0.6723, 0.8966, 0.0798], ["Be", 0.6764, 0.26, 0.5249], ["O", 0.0347, 0.048, 0.298], ["Zr", 0.9561, 0.968, 0.5009], ["O", 0.3526, 0.761, 0.6279], ["O", 0.1399, 0.6916, 0.7396], ["O", 0.3287, 0.2646, 0.3984], ["Zr", 0.8512, 0.1873, 0.9949], ["O", 0.6206, 0.4917, 0.7824], ["Zr", 0.1588, 0.1887, 0.3367], ["O", 0.6672, 0.6231, 0.3655], ["Be", 0.0283, 0.2252, 0.8211], ["O", 0.8919, 0.163, 0.8175], ["Be", 0.6068, 0.0314, 0.0498], ["Be", 0.5952, 0.7776, 0.0552], ["O", 0.6347, 0.0987, 0.1832], ["O", 0.4578, 0.863, 0.8203], ["O", 0.0952, 0.7142, 0.2587], ["O", 0.5698, 0.197, 0.4527], ["Be", 0.1393, 0.9427, 0.0051], ["Be", 0.0006, 0.4272, 0.971], ["O", 0.3112, 0.4687, 0.0857], ["O", 0.2997, 0.217, 0.7104], ["O", 0.2715, 0.0485, 0.2602], ["O", 0.8479, 0.8054, 0.4833], ["O", 0.5648, 0.6874, 0.1691], ["Be", 0.3187, 0.2784, 0.8421], ["Zr", 0.1476, 0.5019, 0.7178], ["O", 0.8496, 0.4284, 0.7114], ["O", 0.2841, 0.9251, 0.0222], ["O", 0.0744, 0.8915, 0.1298], ["Zr", 0.5497, 0.2393, 0.2752], ["Zr", 0.8714, 0.3697, 0.2874], ["O", 0.1895, 0.2676, 0.1716], ["Be", 0.7231, 0.4196, 0.9741], ["Be", 0.9943, 0.7749, 0.1585], ["Be", 0.7583, 0.7395, 0.863], ["O", 0.3098, 0.5329, 0.6094], ["O", 0.1333, 0.9012, 0.4613], ["O", 0.8373, 0.8455, 0.902], ["O", 0.9357, 0.144, 0.5801], ["Zr", 0.168, 0.565, 0.1734], ["O", 0.1146, 0.0862, 0.0512], ["O", 0.7069, 0.2882, 0.9415], ["Be", 0.3566, 0.6518, 0.5553], ["Zr", 0.3656, 0.4462, 0.4299], ["O", 0.4757, 0.0489, 0.9913], ["Be", 0.953, 0.0831, 0.7142], ["Zr", 0.1817, 0.8834, 0.2886], ["O", 0.0316, 0.5223, 0.8607], ["O", 0.0288, 0.3165, 0.394], ["O", 0.0953, 0.1069, 0.7693], ["Zr", 0.7648, 0.9712, 0.2394], ["O", 0.469, 0.2959, 0.8405], ["O", 0.492, 0.4306, 0.3019], ["O", 0.9707, 0.9433, 0.6772], ["O", 0.8709, 0.8085, 0.2325], ["O", 0.6325, 0.7095, 0.9188], ["O", 0.7932, 0.0111, 0.4172], ["O", 0.0873, 0.8932, 0.8858], ["O", 0.7888, 0.3234, 0.4592], ["Be", 0.4868, 0.7428, 0.8926], ["Be", 0.7821, 0.9397, 0.9855], ["Be", 0.9062, 0.5564, 0.0805], ["Zr", 0.9394, 0.3281, 0.5797], ["O", 0.2597, 0.6772, 0.0523], ["O", 0.0282, 0.4721, 0.1098], ["O", 0.4176, 0.633, 0.4331], ["O", 0.853, 0.4702, 0.9661], ["O", 0.186, 0.1304, 0.5323], ["O", 0.7043, 0.0624, 0.9377], ["O", 0.438, 0.599, 0.8874], ["Be", 0.1306, 0.2291, 0.0339], ["Be", 0.421, 0.9211, 0.947], ["O", 0.9721, 0.6836, 0.0491], ["O", 0.2792, 0.4235, 0.8201], ["Be", 0.1046, 0.9649, 0.7625], ["Zr", 0.4425, 0.4511, 0.7404], ["Be", 0.225, 0.9832, 0.5516], ["Zr", 0.6058, 0.179, 0.818], ["Zr", 0.317, 0.0996, 0.0873], ["Zr", 0.47, 0.9069, 0.6443], ["O", 0.5138, 0.0861, 0.6889], ["O", 0.6186, 0.4945, 0.0243]]}, "structure_after_r2scan": {"lattice_angstrom": [[11.039, -0.113, 0.079], [-0.113, 11.336, -0.074], [0.079, -0.074, 10.707]], "sites_fractional": [["O", 0.2703, 0.2386, 0.972], ["Be", 0.0195, 0.0222, 0.1438], ["O", 0.0629, 0.4766, 0.5671], ["O", 0.4659, 0.8057, 0.0237], ["Be", 0.8861, 0.5126, 0.8278], ["O", 0.3571, 0.8146, 0.2536], ["Be", 0.3086, 0.3274, 0.1011], ["Zr", 0.6264, 0.5289, 0.215], ["O", 0.8843, 0.0185, 0.0751], ["Be", 0.218, 0.7922, 0.677], ["O", 0.6598, 0.8614, 0.3187], ["O", 0.201, 0.498, 0.3524], ["O", 0.4569, 0.3647, 0.5733], ["Zr", 0.3913, 0.1779, 0.55], ["O", 0.3594, 0.0023, 0.5042], ["O", 0.4233, 0.2408, 0.1504], ["O", 0.9518, 0.5381, 0.3779], ["O", 0.8125, 0.5585, 0.1982], ["Be", 0.0717, 0.4771, 0.4235], ["Be", 0.164, 0.1869, 0.6728], ["O", 0.0278, 0.2853, 0.9606], ["O", 0.2158, 0.9291, 0.6841], ["O", 0.904, 0.2455, 0.1694], ["O", 0.6732, 0.2748, 0.6685], ["O", 0.7014, 0.356, 0.2128], ["Be", 0.5908, 0.5698, 0.908], ["Zr", 0.8421, 0.6806, 0.3636], ["Zr", 0.9988, 0.736, 0.8718], ["Be", 0.3437, 0.7922, 0.0956], ["Be", 0.708, 0.8862, 0.4608], ["O", 0.578, 0.846, 0.5278], ["Be", 0.3472, 0.57, 0.0033], ["O", 0.08, 0.3084, 0.7096], ["Be", 0.7138, 0.4009, 0.722], ["Zr", 0.5142, 0.7597, 0.3466], ["O", 0.8504, 0.6431, 0.8048], ["O", 0.6788, 0.8978, 0.074], ["Be", 0.6752, 0.2625, 0.5193], ["O", 0.0149, 0.0518, 0.2988], ["Zr", 0.9468, 0.9731, 0.4984], ["O", 0.3318, 0.7681, 0.5933], ["O", 0.1378, 0.6916, 0.7365], ["O", 0.3108, 0.2698, 0.4042], ["Zr", 0.8469, 0.1864, 0.9979], ["O", 0.6228, 0.4904, 0.7805], ["Zr", 0.1447, 0.1883, 0.339], ["O", 0.6686, 0.6283, 0.3795], ["Be", 0.0297, 0.2276, 0.8234], ["O", 0.8917, 0.1722, 0.8151], ["Be", 0.614, 0.0263, 0.0427], ["Be", 0.5994, 0.7782, 0.0598], ["O", 0.6521, 0.1022, 0.1722], ["O", 0.4493, 0.851, 0.8133], ["O", 0.1031, 0.7171, 0.2621], ["O", 0.5681, 0.2014, 0.4422], ["Be", 0.145, 0.9395, 0.0066], ["Be", 0.9984, 0.4216, 0.9797], ["O", 0.3091, 0.4649, 0.0907], ["O", 0.2999, 0.2134, 0.7073], ["O", 0.2629, 0.052, 0.261], ["O", 0.8349, 0.8136, 0.4937], ["O", 0.5651, 0.6909, 0.1764], ["Be", 0.3204, 0.2773, 0.8405], ["Zr", 0.1514, 0.5011, 0.7234], ["O", 0.85, 0.4236, 0.717], ["O", 0.2886, 0.9213, 0.0264], ["O", 0.0786, 0.8924, 0.1336], ["Zr", 0.5674, 0.2437, 0.2596], ["Zr", 0.8772, 0.3807, 0.2797], ["O", 0.188, 0.2678, 0.1746], ["Be", 0.7192, 0.4131, 0.9888], ["Be", 0.002, 0.7753, 0.1633], ["Be", 0.7616, 0.7329, 0.8602], ["O", 0.3176, 0.5357, 0.6156], ["O", 0.1246, 0.9049, 0.4617], ["O", 0.8401, 0.8405, 0.8933], ["O", 0.9311, 0.1453, 0.5763], ["Zr", 0.1666, 0.5653, 0.1798], ["O", 0.1211, 0.083, 0.051], ["O", 0.7012, 0.2842, 0.9475], ["Be", 0.355, 0.6486, 0.5479], ["Zr", 0.3665, 0.4422, 0.4294], ["O", 0.4806, 0.0444, 0.9862], ["Be", 0.9534, 0.0884, 0.7137], ["Zr", 0.1901, 0.8821, 0.2911], ["O", 0.034, 0.5166, 0.8686], ["O", 0.0273, 0.325, 0.3955], ["O", 0.0943, 0.1092, 0.7735], ["Zr", 0.7761, 0.9724, 0.2354], ["O", 0.4699, 0.2936, 0.8398], ["O", 0.4988, 0.4213, 0.3029], ["O", 0.9697, 0.9514, 0.6792], ["O", 0.8833, 0.8129, 0.2407], ["O", 0.6341, 0.7074, 0.9163], ["O", 0.7803, 0.0127, 0.4229], ["O", 0.0875, 0.892, 0.8864], ["O", 0.7879, 0.3271, 0.4536], ["Be", 0.4885, 0.7385, 0.8919], ["Be", 0.7873, 0.9391, 0.9739], ["Be", 0.9059, 0.5601, 0.0845], ["Zr", 0.9375, 0.3253, 0.5816], ["O", 0.2709, 0.6735, 0.0625], ["O", 0.0193, 0.4698, 0.1242], ["O", 0.4234, 0.6213, 0.4264], ["O", 0.8515, 0.4645, 0.9743], ["O", 0.1745, 0.1268, 0.5306], ["O", 0.7083, 0.0583, 0.9258], ["O", 0.4404, 0.5965, 0.89], ["Be", 0.1325, 0.2249, 0.0362], ["Be", 0.4225, 0.9159, 0.9466], ["O", 0.9798, 0.6814, 0.0522], ["O", 0.281, 0.4172, 0.822], ["Be", 0.1008, 0.969, 0.7642], ["Zr", 0.4459, 0.4481, 0.7423], ["Be", 0.216, 0.9881, 0.5487], ["Zr", 0.6024, 0.1755, 0.8174], ["Zr", 0.3189, 0.0987, 0.0854], ["Zr", 0.4492, 0.9102, 0.6383], ["O", 0.511, 0.0809, 0.6835], ["O", 0.6181, 0.4968, 0.0274]]}, "run_times": ["r²SCAN and HSE06 on the channel's crystal in our DFT code (8 atoms): 8 s on 16 vCPUs (Intel Xeon).", "melt, quench and vibrations of the glass with PET-MAD, 6 runs (120 atoms): 2,564 to 3,360 s each on 4 vCPUs (AMD EPYC).", "r²SCAN relaxation of the glass in our DFT code, 6 runs (120 atoms): 174 to 343 s each on 16 vCPUs (AMD EPYC, Intel Xeon).", "levels of the glass in our DFT code, once with HSE06 and twice with dielectric-dependent PBE0, 6 runs (120 atoms): 174 to 747 s each on 16 vCPUs (AMD EPYC, Intel Xeon).", "melt and quench of the insulator on the channel with PET-MAD, 10 runs (288 atoms): 1,456 to 3,113 s each on 16 vCPUs (AMD EPYC).", "r²SCAN relaxation of the stack in our DFT code, 10 runs (384 atoms): 166 to 256 s each on 16 vCPUs (AMD EPYC, Intel Xeon)."]}